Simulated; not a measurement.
{"formula": "LaAc4N5", "space_group": "I4", "property": "electric field gradients and quadrupole couplings", "method": {"name": "r²SCAN", "program": "dft", "known_error": "In our tests on 74 crystals, 83 quadrupole couplings of various elements lay typically 10% from the measured ones, and within 25% four times in five, though small ones can be far off."}, "notes": ["The gradients are for atoms at rest. Vzz is the tensor's principal value of largest size. A coupling is the size of eQVzz/h, for the isotope's tabulated quadrupole moment Q (Stone, IAEA, INDC(NDS)-0833, 2021). A site's number counts its element's sites in the structure's order.", "We haven't compared a gradient at Ac with measurement, so the known error doesn't cover it.", "The values leave out spin–orbit coupling."], "caution": "The crystal's structure or ground state is in some doubt; see the notes after the results.", "structure": {"cell": {"a": 8.453, "c": 5.848}, "sites": [["La", "2a", 0, 0, 0], ["Ac", "8c", 0.102, 0.2992, 0.5031], ["N", "2a", 0, 0, 0.591], ["N", "8c", 0.0966, 0.2957, 0.064]], "relaxed_in": "r²SCAN", "starting_structure": "a calculated one from the Alexandria database"}, "values": {"sites": {"La": {"Vzz_1e21_V_per_m2": 11.2, "asymmetry": 0.0, "isotope": "139La", "quadrupole_coupling_size_MHz": 55.7, "highest_NQR_line_MHz": 11.9}, "Ac": {"Vzz_1e21_V_per_m2": 16.3, "asymmetry": 0.3}, "N1": {"Vzz_1e21_V_per_m2": 0.37, "asymmetry": 0.0, "Vzz_axis": "along c (towards a neighbouring La)", "isotope": "14N", "quadrupole_coupling_size_MHz": 0.182, "highest_NQR_line_MHz": 0.137}, "N2": {"Vzz_1e21_V_per_m2": 0.79, "asymmetry": 0.8, "Vzz_axis": "towards a neighbouring Ac", "isotope": "14N", "quadrupole_coupling_size_MHz": 0.39, "highest_NQR_line_MHz": 0.37}}}, "ground_state": {"method": "r²SCAN", "program": "dft", "energy_above_hull_meV_per_atom": 0, "magnetic_order": "none"}, "notes_on_the_results": {"notes": ["By Löwdin's projections, N1's p orbital along the axis of Vzz holds 1.34 electrons, and the two across it 1.36 each on average; N2's p orbital along the axis of Vzz holds 1.35 electrons, and the two across it 1.36 each on average. These counts move charge from anions to cations, so they compare only between sites with like neighbours, and to about 0.03 electron. In our tests an imbalance of under 0.2 electron followed the gradient poorly.", "The remaining notes are on the crystal's structure and ground state.", "In r²SCAN, a gap as narrow as this crystal's is often half the real one, or less."]}, "run_times": {"this_property": ["r²SCAN single point with electric field gradients (10 atoms, 256 k-points): 30 s on 4 vCPUs (Intel Xeon).", "r²SCAN single point (10 atoms, 256 k-points): 43 s on 4 vCPUs (Intel Xeon).", "Together these used 4.9 vCPU-minutes."]}}